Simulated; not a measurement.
{"formula": "Sc2Fe", "space_group": "I4/mmm", "property": "magnetic ground state among collinear orders", "method": {"name": "r²SCAN", "program": "dft", "known_error": "On metals of V to Ni other than oxides and halides in our tests, it told rightly whether a magnet has a net moment or is an antiferromagnet in 82 of 96, made strong magnets' net moments 14% too large on average, and gave moments to 13 of 22 that have no magnetic order. Its competing phases and elements may have used any of our builds. Put on one zero, their energies agreed within 0.13 meV per atom in nine of ten, but about one magnetic run in fifty ended in another state."}, "notes": ["The moments are spins alone, and a site's is that within a sphere whose radius is about 0.4 of its atom's shortest bond.", "r²SCAN puts the magnetic metals Cr, Fe and Co too low in energy beside many of their compounds, so one that has been made can seem unstable, most of all where that element is among its competing phases.", "Plain r²SCAN's moments in the antiferromagnetic metals that we tested were about right where the measured ones are large, but 1 to 2 μB too high where those are about 2 μB or less. Plain r²SCAN also gives moments, small or large, to many metals that have no magnetic order."], "caution": "Some of these results are doubtful; see the notes after them.", "values": {"magnetic_order": "antiferromagnetic", "kind_of_order_is_decided_in_this_method": false, "net_moment_μB_per_formula_unit": 0.0, "site_moments_μB": {"Sc": [0.03, -0.03], "Fe": [0.37, -0.37]}, "list_of_orders": [{"order": "the ground state's order (spins opposed in half of the Fe–Fe pairs at 3.14 Å)", "energy_meV_per_magnetic_atom": -0.8}, {"order": "no moments", "energy_meV_per_magnetic_atom": 0}]}, "structure": {"cell": {"a": 3.136, "c": 11.348}, "sites": [["Sc", "4e", 0, 0, 0.3698], ["Fe", "2a", 0, 0, 0]], "relaxed_in": "r²SCAN", "starting_structure": "a calculated one, made by putting other elements into a structure from the Materials Project or the Crystallography Open Database and relaxing it with the learned potential PET-OMat"}, "ground_state": {"method": "r²SCAN", "program": "dft", "energy_above_hull_meV_per_atom": 110}, "notes_on_the_results": {"notes": ["By their coarse meshes of k-points, the list's energies can be several meV off.", "The magnetic order is undecided, since the lowest states are too close to rank with confidence. One of them has a net moment of 0.8 μB per formula unit, and the values are for another. Spins are opposed in half of the Fe–Fe pairs at 3.14 Å and in half at 4.44 Å. The spins form (110) layers 2.2 Å apart, two up and two down. DFT often gives a metal weak moments that the real one lacks, so this one's may not be real.", "This is the lowest state found from ten collinear starts. The list's distances and energies, per Fe, are from rougher runs with fewer k-points, on the structure relaxed from parallel spins. With the full k-points, and relaxed only where that promised a gain, this state lies 2.8 meV per Fe below parallel spins. Relaxing this order promised next to no gain, so its structure is the one to which the parallel start relaxed."]}}